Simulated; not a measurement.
{"formula": "BaLa2In2Se7", "space_group": "Pbam", "property": "relaxed structure and ground state", "method": {"name": "r²SCAN+D4", "program": "dft", "in_general": "The crystal is relaxed with density functional theory in a plane-wave PAW code, using r²SCAN+D4, with spin. That is r²SCAN, a meta-GGA functional, with the D4 correction for dispersion forces. DFT starts from a learned potential's guess (PET-MAD or PET-OMat) where that lies near the starting structure, and from the starting structure too where the guess goes far. A few collinear magnetic orders are tried wherever a moment survives, and the relaxation keeps the starting symmetry unless such an order lowers it. All this is at 0 K, for perfectly ordered crystals, without zero-point energy, spin–orbit coupling or a Hubbard U. D4 adds an attraction between pairs of atoms, whose strength goes by their elements, their numbers of neighbours and their estimated charges, and a term for triples. For many elements the pairs' strength can change abruptly with the number of neighbours, which put steps of up to 40 meV per atom in the energies of their measured crystals as we scaled the cells. Such steps turned up with Be, Na, Mg, K, Ca, Cr, Mn, Fe, Co, Ni, Rb, Sr, Tc, Ru, Pd, In, Sn, Cs, Ba, Eu, Re, Os, Tl and Pb, though seldom with some of them. Smaller ones, of up to about 7 meV per atom, also turned up with some of the other elements, most often Mo and W."}, "notes": ["The dispersion term of r²SCAN+D4 can change abruptly with an atom's number of neighbours. As we scaled measured crystals' cells, this put steps of up to 8 meV per atom in the energies of some with In, and of up to 10 meV per atom in the energies of some with Ba. We didn't check this crystal or its elements' references for such a step. One could make its cell and energy wrong."], "structure": {"cell": {"a": 12.166, "b": 12.995, "c": 4.211}, "sites": [["Ba", "2a", 0, 0, 0], ["La", "4g", 0.1182, 0.3565, 0], ["In", "4h", 0.2133, 0.6206, 0.5], ["Se", "2d", 0, 0.5, 0.5], ["Se", "4g", 0.1413, 0.7164, 0], ["Se", "4h", 0.0804, 0.194, 0.5], ["Se", "4h", 0.2114, 0.9347, 0.5]], "relaxed_in": "r²SCAN+D4", "starting_structure": "a calculated one from the Open Quantum Materials Database", "before_relaxation": {"space_group": "Pbam", "cell": {"a": 12.231, "b": 13.044, "c": 4.237}, "sites": [["Ba", "2a", 0, 0, 0], ["La", "4g", 0.117, 0.3579, 0], ["In", "4h", 0.215, 0.6214, 0.5], ["Se", "2d", 0, 0.5, 0.5], ["Se", "4g", 0.1415, 0.7184, 0], ["Se", "4h", 0.0779, 0.1959, 0.5], ["Se", "4h", 0.2113, 0.9338, 0.5]]}}, "values": {"volume_Å3_per_atom": 27.74, "density_g_per_cm3": 5.97, "formation_energy_eV_per_atom": -1.723, "band_gap_eV": 1.21, "least_direct_gap_eV": 1.21, "magnetic_order": "none"}, "notes_on_the_results": {"notes": ["Relaxed BaLa₂In₂Se₇: space group Pbam, 24 atoms in the primitive cell, 27.74 Å³ per atom, 5.97 g/cm³", "Neighbours: Ba has 10 Se (8 at 3.43 and 2 at 4.07 Å). La has 8 Se at 3.02 to 3.45 Å. In has 5 Se (4 at 2.58 to 2.68 and 1 at 3.03 Å). Se1 has 2 In at 3.03 Å and 4 La at 3.16 Å. Se2 has 2 In at 2.60 Å (108° apart), 2 La at 3.30 and 3.45 Å and 1 Ba at 4.07 Å. Se3 and Se4 have 1 In at 2.58 to 2.68 Å, 2 La at 3.02 to 3.13 Å and 2 Ba at 3.43 Å.", "Formation energy: −1.723 eV per atom, from bcc Ba (space group Im-3m), double hcp La (space group P6_3/mmc), fcc In (space group Fm-3m, not its usual form) and trigonal Se (space group P3_121).", "Magnetism: no moments survive from a start with parallel spins.", "Band gap (r²SCAN+D4): 1.21 eV, direct, at Γ."]}, "run_times": {"this_calculation": ["The learned potential PET-MAD, first guess at the structure, which DFT may not use (24 atoms): 11 s on 4 vCPUs (AMD EPYC).", "r²SCAN+D4 single point (24 atoms, 20 k-points, spin-polarised): 85 s on 4 vCPUs (Intel Xeon).", "r²SCAN+D4 single point (24 atoms, 81 k-points): 12 s on 16 vCPUs (AMD EPYC).", "r²SCAN+D4 relaxation (24 atoms, 20 k-points, 6 steps): 17 s on 16 vCPUs (AMD EPYC).", "r²SCAN+D4 single point with band energies (24 atoms, 20 k-points, bands at 54 k-points): 21 s on 16 vCPUs (AMD EPYC).", "r²SCAN+D4 single point with band energies (24 atoms, 20 k-points, bands at 4 k-points): 38 s on 4 vCPUs (Intel Xeon).", "Together these used 22 vCPU-minutes."]}}